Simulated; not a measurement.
{"material": "amorphous SiO₂/largely crystalline HfO₂ with an oxide layer of 75% Al and 25% Pb", "family": "dipole layers between amorphous silica and largely crystalline hafnia", "design": {"dopant": "Pb", "codopant": "Al", "share": 75}, "added_cations_1e14_per_cm2": {"Al": 5.44, "Pb": 1.81}, "method": "Learned potentials made this structure. NEP89 quenched the two films, and PET-MAD relaxed them, and then, with every mass set to 25 u, melted the middle of the stack at 5000 K, held it at 3200 K for 4.5 ps, cooled it to 1400 K in 9 ps and then to 100 K, and relaxed it. r²SCAN at 500 eV (PAW, Γ point, dipole correction) then relaxed it for up to 12 steps, towards 0.12 eV/Å. Atoms tagged 0 stayed where the potentials put them, and those tagged 2 moved as one body. The undoped stacks' and crystalline oxides' values were calculated beforehand in the DFT code, with the same PAW files. A threshold shift is the vacuum step of a blank, which is the same stack with a layer of HfO₂, less this stack's.", "check_against_measurements": "This method missed its check: for six elements, differences between mean shifts were 0.32 V off, where 0.25 was allowed and predicting no change gives 0.44. That supports a large change's direction, and not its size. The other quantities are unchecked. Measured with Al alone, in other stacks: +40 mV for each 10¹⁴/cm² (Suarez-Segovia et al., IEEE Electron Device Letters), and +0.12 V for 0.56 nm of its oxide (Zheng et al., IEEE Transactions on Electron Devices, 2022). No measured shift was compared for Pb.", "limits": "There is no silicon channel, gate metal or fixed charge, and the layer was put at the interface by hand. The potentials have no explicit long-range electrostatics. PET-MAD's energies favour large dipoles more than r²SCAN's do, so it probably exaggerates differences between layers. The slab's free faces can set its gap. The melt's height is fixed by an assumed volume for each oxide, which the added thickness mostly repeats.", "note": "This is one small glass. Its step scatters from glass to glass by 0.6 to 1.2 V, depending on the layer, so only the mean of many is a prediction. A state's shares are as the DFT code divides it among the atoms, and another division would give other shares.", "zero_of_the_shifts": "The blank only adds HfO₂ to HfO₂, which should shift nothing, yet its vacuum step lies 0.26 ± 0.05 V from that of the stack with no layer, for an unknown cause. So the zero of these shifts is unsure by about that much, and those from the blank were mostly more negative than the measured ones. This layer's mean shift is negative from the blank and positive from the stack with no layer, so the calculation doesn't show which way it moves a threshold.", "threshold_shift_of_all_cells_V": {"mean": -0.208, "standard_error": 0.081, "cells": 128, "mean_from_the_stack_with_no_layer": 0.057}, "r2SCAN": {"vacuum_step_hafnia_less_silica_eV": -1.39, "slab_gap_eV": 4.195, "highest_filled_state_shares": {"O": 0.94, "Si": 0.06, "Hf": 0.0, "Al": 0.0, "Pb": 0.0}, "lowest_empty_state_shares": {"O": 0.4, "Si": 0.0, "Hf": 0.59, "Al": 0.0, "Pb": 0.01}, "threshold_shift_V": -0.533, "largest_force_left_eV_per_angstrom": 0.098, "dopants": {"Al": {"effective_coordination_number": 4.09, "oxygen_bond_angstrom": 1.77, "share_of_its_oxygens_on_Si": 0.17, "share_of_its_oxygens_on_Hf": 0.87}, "Pb": {"effective_coordination_number": 3.91, "oxygen_bond_angstrom": 2.432, "share_of_its_oxygens_on_Si": 0.44, "share_of_its_oxygens_on_Hf": 0.56}}, "Si_O_Si_bridges": 43, "oxygens_on_one_Si": 9, "O_O_bonds": 0}, "structure_from_the_learned_potentials": {"cell_angstrom": [10.5, 10.5, 29.0], "elements": "O O O O O Si O Si O O O O Si O Si O Si O Si O O O O Si O Si Si Si O Si O O O Si O Si Si O Si Si O O Si O O Si O Si O O O O O O O Si Si O O O O Si O O O O O O Si O O Si O O O O Hf O Hf Hf Hf Hf O O O O O O O Hf O O O O O O Hf O Hf Hf O O O O O O Hf O O O O Hf O Hf O O O Hf O Hf O O O O Hf O O O O O Hf Hf Hf O O Hf Hf O O Hf O Hf Hf Hf O O Al O Al Pb O Al O O O O O Al O Al Pb Al O", "tags": "1110100010101001100111111110100100011111110100100011001110100000010000101121112222212122212111212212111121221121212122222211221222121111121121121111111111111111111", "positions_angstrom": [[3.698, 2.211, 10.325], [2.416, 7.99, 10.293], [6.242, 5.622, 12.562], [7.817, 4.798, 8.178], [8.372, 3.463, 14.239], [1.522, 1.25, 6.427], [5.402, 3.393, 7.921], [4.64, 0.647, 6.558], [3.31, 9.898, 12.254], [2.52, 8.545, 5.607], [4.193, 4.69, 9.954], [1.077, 5.396, 6.908], [4.207, 0.805, 9.586], [9.558, 6.74, 8.139], [8.636, 4.002, 7.021], [9.338, 0.932, 9.221], [3.005, 8.297, 11.793], [3.071, 0.876, 6.313], [10.462, 2.067, 8.78], [7.489, 2.373, 10.684], [0.063, 4.849, 14.612], [7.703, 6.404, 10.326], [8.136, 5.694, 15.656], [9.407, 4.478, 13.545], [10.237, 3.68, 12.361], [2.034, 8.057, 14.566], [4.923, 9.69, 11.89], [1.106, 8.886, 6.324], [2.016, 6.751, 15.684], [4.436, 5.568, 5.926], [0.708, 10.421, 5.864], [0.486, 2.647, 10.143], [4.964, 9.688, 5.924], [10.241, 6.297, 6.719], [1.336, 2.779, 5.821], [7.728, 9.563, 12.613], [5.054, 4.971, 13.478], [6.138, 9.988, 12.923], [3.476, 3.72, 11.039], [8.236, 1.084, 10.384], [2.095, 7.638, 12.969], [9.894, 5.047, 10.012], [2.011, 4.146, 6.454], [8.138, 10.182, 11.148], [1.316, 8.785, 7.951], [4.153, 4.334, 8.405], [1.953, 4.315, 11.16], [5.995, 3.208, 6.396], [0.04, 7.7, 5.941], [4.352, 5.691, 7.546], [8.817, 5.74, 12.724], [8.746, 10.126, 13.691], [7.597, 3.036, 6.291], [9.241, 5.176, 6.052], [2.949, 10.304, 9.376], [0.34, 4.064, 10.905], [7.552, 6.41, 11.985], [9.753, 3.099, 7.762], [7.608, 7.964, 12.44], [5.626, 4.54, 5.532], [3.855, 8.33, 7.846], [4.02, 8.399, 6.216], [4.667, 7.1, 5.48], [5.421, 1.825, 5.792], [1.115, 1.322, 7.972], [5.263, 0.089, 10.596], [2.792, 3.655, 7.807], [5.012, 0.698, 8.142], [2.661, 8.774, 8.868], [3.067, 4.83, 5.412], [4.175, 3.965, 12.49], [8.626, 5.834, 9.107], [9.136, 8.329, 19.964], [5.71, 0.273, 19.97], [2.232, 2.01, 23.587], [5.695, 5.451, 19.97], [4.036, 9.421, 19.369], [0.892, 5.081, 17.634], [7.482, 8.407, 23.16], [2.23, 5.821, 22.065], [0.481, 8.408, 23.163], [0.482, 3.157, 23.162], [7.482, 6.934, 21.772], [5.907, 2.226, 16.676], [0.481, 9.659, 21.578], [10.36, 10.104, 17.674], [0.482, 1.686, 21.772], [5.733, 7.262, 23.586], [0.482, 4.409, 21.58], [5.593, 6.596, 18.24], [9.229, 9.701, 23.533], [3.841, 7.679, 17.59], [2.278, 3.109, 20.03], [3.463, 1.455, 15.229], [9.23, 2.01, 23.586], [9.274, 2.956, 19.724], [3.982, 8.407, 23.163], [7.48, 1.684, 21.772], [7.363, 3.895, 15.913], [5.731, 5.821, 22.064], [7.436, 0.445, 18.104], [3.503, 8.634, 14.994], [8.273, 8.725, 15.932], [8.317, 3.126, 17.52], [2.231, 7.26, 23.588], [9.304, 0.302, 19.916], [5.73, 0.572, 22.062], [9.231, 7.26, 23.588], [5.719, 8.256, 19.479], [2.16, 5.605, 19.93], [3.979, 4.407, 21.581], [0.394, 9.318, 19.428], [7.481, 9.658, 21.576], [2.148, 6.695, 18.276], [3.979, 9.657, 21.579], [5.87, 2.84, 19.406], [2.229, 9.702, 23.536], [2.231, 0.572, 22.063], [0.482, 6.935, 21.773], [9.231, 0.572, 22.061], [5.731, 2.011, 23.587], [5.731, 4.453, 23.538], [7.683, 7.344, 18.075], [9.229, 5.487, 19.737], [7.481, 3.156, 23.163], [3.982, 1.685, 21.773], [0.269, 7.526, 18.237], [3.981, 6.933, 21.776], [7.479, 4.408, 21.579], [2.228, 4.452, 23.539], [7.538, 4.026, 19.333], [9.232, 5.821, 22.063], [7.46, 9.479, 19.506], [0.741, 2.318, 18.199], [9.807, 1.369, 15.948], [4.105, 3.042, 16.099], [4.103, 3.997, 19.519], [9.231, 4.45, 23.536], [2.26, 0.309, 19.751], [9.375, 1.459, 18.084], [5.732, 9.702, 23.536], [0.497, 4.036, 19.448], [9.679, 9.925, 15.488], [3.981, 3.156, 23.164], [3.92, 5.213, 17.905], [5.842, 7.193, 16.214], [4.174, 7.145, 15.682], [4.215, 6.083, 14.272], [9.22, 6.988, 18.851], [5.091, 10.399, 15.526], [2.296, 3.822, 15.623], [5.798, 1.318, 18.315], [5.517, 3.996, 14.766], [0.843, 9.061, 14.855], [3.668, 2.48, 18.053], [4.652, 8.064, 11.671], [6.66, 4.93, 17.701], [2.259, 1.8, 18.854], [4.554, 0.016, 17.793], [7.603, 7.202, 16.238], [1.142, 2.16, 14.547], [1.177, 5.132, 15.866], [2.275, 8.339, 19.516]]}, "structure_after_r2SCAN": {"cell_angstrom": [10.5, 10.5, 29.0], "elements": "O O O O O Si O Si O O O O Si O Si O Si O Si O O O O Si O Si Si Si O Si O O O Si O Si Si O Si Si O O Si O O Si O Si O O O O O O O Si Si O O O O Si O O O O O O Si O O Si O O O O Hf O Hf Hf Hf Hf O O O O O O O Hf O O O O O O Hf O Hf Hf O O O O O O Hf O O O O Hf O Hf O O O Hf O Hf O O O O Hf O O O O O Hf Hf Hf O O Hf Hf O O Hf O Hf Hf Hf O O Al O Al Pb O Al O O O O O Al O Al Pb Al O", "tags": "1110100010101001100111111110100100011111110100100011001110100000010000101121112222212122212111212212111121221121212122222211221222121111121121121111111111111111111", "positions_angstrom": [[3.645, 2.212, 10.269], [2.418, 7.933, 10.24], [6.232, 5.571, 12.444], [7.817, 4.798, 8.178], [8.326, 3.306, 14.016], [1.522, 1.25, 6.427], [5.402, 3.393, 7.921], [4.64, 0.647, 6.558], [3.325, 9.801, 12.21], [2.52, 8.545, 5.607], [4.19, 4.696, 9.946], [1.077, 5.396, 6.908], [4.181, 0.81, 9.562], [9.558, 6.74, 8.139], [8.636, 4.002, 7.021], [9.352, 0.928, 9.208], [3.048, 8.211, 11.717], [3.071, 0.876, 6.313], [10.462, 2.067, 8.78], [7.462, 2.296, 10.666], [0.02, 4.705, 14.496], [7.688, 6.435, 10.276], [8.144, 5.567, 15.346], [9.353, 4.392, 13.434], [10.224, 3.613, 12.269], [2.051, 7.937, 14.421], [4.931, 9.643, 11.809], [1.106, 8.886, 6.324], [1.985, 6.648, 15.529], [4.436, 5.568, 5.926], [0.708, 10.421, 5.864], [0.548, 2.653, 10.104], [4.964, 9.688, 5.924], [10.241, 6.297, 6.719], [1.336, 2.779, 5.821], [7.737, 9.51, 12.472], [5.05, 4.922, 13.35], [6.158, 9.93, 12.83], [3.445, 3.708, 10.989], [8.192, 1.013, 10.312], [2.14, 7.486, 12.839], [9.885, 5.038, 9.984], [2.011, 4.146, 6.454], [8.038, 10.055, 10.953], [1.316, 8.785, 7.951], [4.153, 4.334, 8.405], [1.947, 4.35, 11.128], [5.995, 3.208, 6.396], [0.04, 7.7, 5.941], [4.352, 5.691, 7.546], [8.816, 5.67, 12.605], [8.822, 10.152, 13.432], [7.597, 3.036, 6.291], [9.241, 5.176, 6.052], [2.933, 10.296, 9.38], [0.347, 4.064, 10.854], [7.548, 6.374, 11.922], [9.753, 3.099, 7.762], [7.625, 7.905, 12.426], [5.626, 4.54, 5.532], [3.855, 8.33, 7.846], [4.02, 8.399, 6.216], [4.667, 7.1, 5.48], [5.421, 1.825, 5.792], [1.115, 1.322, 7.972], [5.24, 0.116, 10.574], [2.792, 3.655, 7.807], [5.012, 0.698, 8.142], [2.661, 8.774, 8.868], [3.067, 4.83, 5.412], [4.164, 3.887, 12.425], [8.626, 5.834, 9.107], [9.197, 8.169, 19.687], [5.784, 0.126, 19.671], [2.292, 1.85, 23.283], [5.742, 5.302, 19.679], [4.085, 9.269, 19.081], [0.95, 4.913, 17.4], [7.542, 8.247, 22.856], [2.29, 5.661, 21.761], [0.541, 8.248, 22.859], [0.542, 2.997, 22.858], [7.542, 6.774, 21.468], [5.932, 2.094, 16.41], [0.541, 9.499, 21.274], [10.357, 9.931, 17.377], [0.542, 1.526, 21.468], [5.792, 7.102, 23.282], [0.542, 4.249, 21.276], [5.676, 6.474, 17.982], [9.289, 9.541, 23.229], [3.914, 7.572, 17.36], [2.328, 2.937, 19.766], [3.522, 1.334, 14.926], [9.29, 1.85, 23.282], [9.322, 2.795, 19.461], [4.042, 8.247, 22.859], [7.54, 1.525, 21.468], [7.364, 3.767, 15.698], [5.791, 5.661, 21.76], [7.484, 0.303, 17.804], [3.496, 8.55, 14.849], [8.286, 8.614, 15.571], [8.346, 2.979, 17.27], [2.291, 7.101, 23.284], [9.36, 0.145, 19.617], [5.79, 0.412, 21.758], [9.291, 7.1, 23.284], [5.788, 8.12, 19.214], [2.264, 5.432, 19.629], [4.039, 4.247, 21.277], [0.441, 9.162, 19.135], [7.541, 9.498, 21.272], [2.206, 6.559, 17.998], [4.039, 9.497, 21.275], [5.901, 2.705, 19.104], [2.289, 9.542, 23.232], [2.29, 0.412, 21.759], [0.542, 6.775, 21.469], [9.291, 0.412, 21.757], [5.791, 1.851, 23.283], [5.79, 4.293, 23.234], [7.76, 7.262, 17.773], [9.271, 5.341, 19.442], [7.541, 2.997, 22.859], [4.041, 1.525, 21.469], [0.322, 7.368, 17.961], [4.041, 6.774, 21.472], [7.539, 4.248, 21.275], [2.288, 4.292, 23.235], [7.589, 3.876, 19.072], [9.292, 5.661, 21.759], [7.529, 9.322, 19.204], [0.788, 2.153, 17.933], [9.863, 1.276, 15.695], [4.11, 2.914, 15.821], [4.124, 3.872, 19.216], [9.291, 4.29, 23.232], [2.31, 0.151, 19.456], [9.414, 1.325, 17.809], [5.792, 9.543, 23.232], [0.547, 3.863, 19.177], [9.713, 9.829, 15.242], [4.041, 2.996, 22.86], [4.005, 5.098, 17.589], [5.905, 7.093, 15.962], [4.233, 7.093, 15.507], [4.197, 6.033, 14.114], [9.272, 6.84, 18.562], [5.156, 10.318, 15.306], [2.33, 3.714, 15.315], [5.862, 1.18, 18.051], [5.531, 3.953, 14.612], [0.858, 8.959, 14.618], [3.665, 2.383, 17.754], [4.696, 8.022, 11.535], [6.768, 4.839, 17.451], [2.308, 1.646, 18.577], [4.57, -0.075, 17.545], [7.655, 7.09, 15.932], [1.138, 2.062, 14.235], [1.215, 5.0, 15.646], [2.32, 8.182, 19.24]]}, "run_times": ["melt and quench of 2 cells with the learned potential PET-MAD, 64 runs (163 atoms): 2,264 to 5,360 s each on 4 vCPUs (AMD EPYC, Intel Xeon).", "r²SCAN relaxation, 128 runs (163 atoms): 98 to 851 s each on 16 vCPUs (AMD EPYC, Intel Xeon).", "HSE06 single point, 4 runs (163 atoms): 408 to 839 s each on 16 vCPUs (AMD EPYC, Intel Xeon)."]}